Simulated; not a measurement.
{"material": "amorphous Si₅₁Ca₄₉ oxynitride with 39% N", "family": "silicate glasses and oxynitrides", "design": {"base": "Si", "second": "Ca", "second_percent": 49, "third": null, "third_percent": 0, "fourth": null, "fourth_percent": 0, "nitrogen": 39}, "nominal_atomic_percent": {"Ca": 21.65, "N": 21.77, "O": 34.05, "Si": 22.53}, "method": "The learned potential PET-MAD-S 1.6 cooled 6 melts of about 101 atoms (starting temperature 3700 to 4200 K) at 81 to 93 K/ps, with its pressure corrected to DFT's, to 45% of their starting temperature, and then to 300 K in a few ps. r²SCAN+rVV10 then relaxed each glass's atoms and volume at 0 K. Springs kept the hot anions from pairing. So fast a quench leaves more disorder than a real glass has, and the composition may really crystallise or unmix. VASP then calculated the cells in r²SCAN+rVV10 at one k-point, without spin. A cell counts as relaxed if no force is over 0.15 eV/Å. A learned potential proposes how the ions follow a strain or a field, and directions in which it slides are pinned. That can leave one cell's modulus a fifth too high. The moduli are Voigt's averages, an upper bound. Neighbours are counted within 1.32 times the cation's usual distance to its three nearest anions, and their means are over the cations. The mean bond length averages each kind of bond's median. The formation energy is from the elements' crystals and molecules, whose runs had their own cutoff and k-meshes, with no correction. The electrons' responses are plain r²SCAN's. The spectrum is of independent electrons on a finer mesh, with the empty bands raised by HSE06's shift. Tauc's line is fitted where α is 30,000 to 200,000 per cm, and no gap is given where it ends well below the cells' lowest transitions. The index is at 633 nm, from ε∞ in a finite field, with that spectrum's dispersion.", "check_against_measurements": {"summary": "Against measurements on dense films and bulk glasses of oxides and oxynitrides, this method's mean error, and its root-mean-square error in a change, were: density 1% low and 5% (45 cases); Young's modulus 18% low and 21% (29 cases); index 1% high and 3% (34 cases); dielectric constant κ 3% low and 37% (76 cases); Tauc gap 13% low and 23% (31 cases, and 1 with no value). Over amorphous materials of all sorts, they were 1% high and 2% for 50 bond lengths, and 1% high and 13% for 53 coordination numbers. No formation energy or thermal conductivity was compared.", "properties": {"density": {"bar": "met", "least_change_taken_as_resolved": "12%"}, "Young's modulus": {"bar": "missed, with an error in a change of 21% (23% among films), against a bar of 11% and 64% for predicting no change", "least_change_taken_as_resolved": "26%"}, "refractive index": {"bar": "missed, with an error in a change of 4.1% among films, against a bar of 3.5% and 19% for predicting no change", "least_change_taken_as_resolved": "7%"}, "dielectric constant κ": {"bar": "missed, with an error in a change of 37% (45% among films), against a bar of 15% and 90% for predicting no change", "least_change_taken_as_resolved": "45%"}, "Tauc gap": {"bar": "missed, with an error in a change of 23%, against a bar of 9% and 39% for predicting no change", "least_change_taken_as_resolved": "26%"}, "mean bond length": {"bar": "missed, with an error in a change of 2.7% among films, against a bar of 2% and 22% for predicting no change", "least_change_taken_as_resolved": "4%"}, "mean coordination number": {"bar": "missed, with an error in a change of 13% (15% among films), against a bar of 10% and 69% for predicting no change", "least_change_taken_as_resolved": "17%"}}}, "density_g_per_cm3": {"mean": 2.954, "standard_error": 0.022, "cells": 6}, "youngs_modulus_gpa": {"mean": 108.27, "standard_error": 2.363, "cells": 3}, "refractive_index": {"mean": 1.836, "standard_error": 0.004, "cells": 4}, "static_dielectric_constant": {"mean": 11.506, "standard_error": 0.252, "cells": 4}, "tauc_gap_ev": {"mean": 4.718, "standard_error": 0.153, "cells": 4}, "mean_coordination": {"mean": 5.019, "standard_error": 0.042, "cells": 6}, "mean_bond_length_angstrom": {"mean": 2.125, "standard_error": 0.007, "cells": 6}, "formation_energy_ev_per_atom": {"mean": -2.458, "standard_error": 0.01, "cells": 6}, "reuss_lower_bound_on_youngs_modulus_gpa": 100.117, "neighbours": {"Ca": {"N": {"number": 2.053, "median_distance_angstrom": 2.522}, "O": {"number": 4.038, "median_distance_angstrom": 2.379}}, "N": {"Ca": {"number": 2.038, "median_distance_angstrom": 2.522}, "Si": {"number": 2.129, "median_distance_angstrom": 1.713}}, "O": {"Ca": {"number": 2.556, "median_distance_angstrom": 2.379}, "Si": {"number": 1.285, "median_distance_angstrom": 1.656}}, "Si": {"N": {"number": 2.051, "median_distance_angstrom": 1.713}, "O": {"number": 1.942, "median_distance_angstrom": 1.656}}}, "spectrum": {"note": "Near and below the gap it includes the defect states that so fast a quench leaves.", "photon_energy_ev": [3.7, 4.2, 4.7, 5.2, 5.7, 6.2, 6.7, 7.2, 7.7], "epsilon_2": [0.001, 0.016, 0.058, 0.156, 0.399, 0.794, 1.347, 2.014, 2.514]}, "notes_on_the_results": {"remarks": ["Cell 2 gave no elastic constants. They came out unstable, which this method's noise can cause.", "Cell 4 gave no elastic constants. They came out unstable, which this method's noise can cause.", "Cell 6 gave no elastic constants. They came out unstable, which this method's noise can cause.", "HSE06's highest filled and lowest empty levels at Γ, which may be a defect's, lie 4.38, 3.89, 3.58, 3.99 eV apart in the cells. It puts the six levels on each side of the gap 1.00 eV further apart, on average, than r²SCAN does.", "Tauc's line is fitted to the cells' mean r²SCAN spectrum of independent electrons, raised by that much, where α is 30,000 to 200,000 cm⁻¹. α first reaches 10,000 cm⁻¹ at 4.85 eV and 100,000 cm⁻¹ at 6.10 eV.", "The cells' own indices are 1.837, 1.836, 1.844, 1.827, and those cells' mean density is 2.973 g/cm³."]}, "run_times": ["melt and quench on the learned potential PET-MAD-S 1.6 (with VASP's single points, to correct its pressure), 6 runs (99 to 102 atoms): 7,090 to 7,543 s each on 4 vCPUs (AMD EPYC).", "r²SCAN+rVV10 relaxation in VASP, 6 runs (99 to 102 atoms): 293 to 1,374 s each on 16 vCPUs (AMD EPYC, Intel Xeon).", "r²SCAN response to a field in VASP, 4 runs (99 to 102 atoms): 1,047 to 1,591 s each on 16 vCPUs (AMD EPYC, Intel Xeon).", "r²SCAN+rVV10 force constants in VASP, 4 runs (99 to 102 atoms): 675 to 1,406 s each on 16 vCPUs (AMD EPYC).", "r²SCAN+rVV10 elastic constants in VASP, 3 runs (99 to 102 atoms): 893 to 1,222 s each on 16 vCPUs (AMD EPYC, Intel Xeon).", "HSE06 levels in VASP, 4 runs (99 to 102 atoms): 169 to 337 s each on 16 vCPUs (AMD EPYC, Intel Xeon).", "r²SCAN optical spectrum in VASP, 4 runs (99 to 102 atoms): 598 to 802 s each on 16 vCPUs (AMD EPYC, Intel Xeon).", "r²SCAN+rVV10 elastic constants in VASP, with no result, 3 runs: 1,051 to 1,440 s each on 16 vCPUs (AMD EPYC, Intel Xeon)."]}